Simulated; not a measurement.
{"material": "amorphous SiO₂/largely crystalline HfO₂ with an oxide layer of 75% Nb and 25% Ta", "family": "dipole layers between amorphous silica and largely crystalline hafnia", "design": {"dopant": "Ta", "codopant": "Nb", "share": 75}, "added_cations_1e14_per_cm2": {"Nb": 5.44, "Ta": 1.81}, "method": "Learned potentials made this structure. NEP89 quenched the two films, and PET-MAD relaxed them, and then, with every mass set to 25 u, melted the middle of the stack at 5000 K, held it at 3200 K for 4.5 ps, cooled it to 1400 K in 9 ps and then to 100 K, and relaxed it. r²SCAN at 500 eV (PAW, Γ point, dipole correction) then relaxed it for up to 12 steps, towards 0.12 eV/Å. Atoms tagged 0 stayed where the potentials put them, and those tagged 2 moved as one body. The undoped stacks' and crystalline oxides' values were calculated beforehand in the DFT code, with the same PAW files. A threshold shift is the vacuum step of a blank, which is the same stack with a layer of HfO₂, less this stack's.", "check_against_measurements": "This method missed its check: for six elements, differences between mean shifts were 0.32 V off, where 0.25 was allowed and predicting no change gives 0.44. That supports a large change's direction, and not its size. The other quantities are unchecked. No measured shift was compared for Nb.", "limits": "There is no silicon channel, gate metal or fixed charge, and the layer was put at the interface by hand. The potentials have no explicit long-range electrostatics. PET-MAD's energies favour large dipoles more than r²SCAN's do, so it probably exaggerates differences between layers. The slab's free faces can set its gap. The melt's height is fixed by an assumed volume for each oxide, which the added thickness mostly repeats.", "note": "This is one small glass. Its step scatters from glass to glass by 0.6 to 1.2 V, depending on the layer, so only the mean of many is a prediction. A state's shares are as the DFT code divides it among the atoms, and another division would give other shares.", "zero_of_the_shifts": "The blank only adds HfO₂ to HfO₂, which should shift nothing, yet its vacuum step lies 0.26 ± 0.05 V from that of the stack with no layer, for an unknown cause. So the zero of these shifts is unsure by about that much, and those from the blank were mostly more negative than the measured ones.", "threshold_shift_of_all_cells_V": {"mean": -0.292, "standard_error": 0.065, "cells": 128, "mean_from_the_stack_with_no_layer": -0.027}, "r2SCAN": {"vacuum_step_hafnia_less_silica_eV": -0.986, "slab_gap_eV": 2.952, "highest_filled_state_shares": {"Si": 0.02, "O": 0.94, "Hf": 0.02, "Ta": 0.0, "Nb": 0.01}, "lowest_empty_state_shares": {"Si": 0.01, "O": 0.31, "Hf": 0.04, "Ta": 0.02, "Nb": 0.62}, "threshold_shift_V": -0.255, "largest_force_left_eV_per_angstrom": 0.114, "dopants": {"Nb": {"effective_coordination_number": 5.0, "oxygen_bond_angstrom": 1.955, "share_of_its_oxygens_on_Si": 0.21, "share_of_its_oxygens_on_Hf": 0.54}, "Ta": {"effective_coordination_number": 4.86, "oxygen_bond_angstrom": 1.92, "share_of_its_oxygens_on_Si": 0.3, "share_of_its_oxygens_on_Hf": 0.3}}, "Si_O_Si_bridges": 43, "oxygens_on_one_Si": 10, "O_O_bonds": 0}, "structure_from_the_learned_potentials": {"cell_angstrom": [10.5, 10.5, 30.0], "elements": "Si Si O O O O Si Si O Si Si Si O O Si O O O O O Si Si Si O Si Si O O Si Si O Si O O O O O Si Si O O O O O O O O O O O Si O Si O O O Si O O O Si O O O O O O O O Si Si O O O O O Hf Hf Hf O O O Hf O O O O O Hf O Hf O Hf O O O O Hf O O Hf O Hf Hf Hf O O Hf Hf O Hf O O O O O Hf O O O O O Hf Hf Hf O Hf O Hf O O O O O O Hf O O O O O Hf O Hf O O O O O O O O O O Ta Ta Nb O O Nb O O Nb O Nb O Nb Nb O O O O", "tags": "1110111010001000001010101001111100010000111001100100101001011110011001011121111112121222212121211222122211121122221211122121211222111122222211211111111111111111111111111111", "positions_angstrom": [[2.755, 3.836, 12.946], [8.042, 1.102, 9.278], [1.896, 5.71, 9.692], [2.651, 1.291, 7.354], [1.882, 4.966, 13.671], [7.497, 9.608, 12.615], [3.807, 10.01, 12.634], [8.625, 1.405, 6.245], [8.496, 7.267, 12.76], [2.862, 2.906, 7.285], [1.826, 6.92, 8.637], [10.411, 3.842, 6.195], [0.864, 7.523, 15.196], [6.499, 3.457, 7.518], [7.624, 4.631, 7.562], [4.256, 3.054, 6.363], [7.015, 5.874, 6.738], [8.949, 10.359, 5.822], [4.853, 0.781, 12.414], [7.37, 8.236, 5.696], [10.446, 0.221, 11.162], [3.783, 0.12, 7.392], [2.921, 4.518, 10.062], [3.461, 9.398, 6.36], [8.454, 8.562, 11.778], [7.291, 8.768, 8.903], [8.755, 1.414, 7.888], [7.789, 1.927, 12.777], [9.313, 2.624, 12.575], [7.732, 3.884, 10.403], [9.725, 3.374, 13.892], [5.216, 5.082, 11.845], [2.096, 7.242, 5.491], [6.136, 8.044, 8.012], [7.091, 1.838, 5.758], [4.374, 4.181, 12.907], [9.135, 4.276, 7.108], [0.604, 6.722, 5.979], [6.324, 7.329, 6.549], [3.176, 3.6, 8.743], [7.8, 4.992, 14.647], [9.933, 9.238, 11.662], [7.28, 2.392, 9.881], [7.843, 4.937, 9.126], [9.776, 2.42, 5.613], [7.715, 8.176, 10.369], [1.656, 8.336, 9.408], [1.421, 3.504, 6.778], [3.222, 7.095, 7.814], [10.372, 1.386, 12.297], [3.409, 7.758, 6.336], [8.639, 8.682, 7.943], [4.774, 7.407, 13.682], [4.869, 7.239, 5.827], [3.39, 9.265, 11.277], [10.0, 7.893, 5.714], [8.78, 8.806, 6.295], [1.399, 0.161, 10.419], [7.026, 10.352, 9.15], [6.633, 4.434, 11.451], [2.465, 1.12, 14.62], [5.568, 6.538, 12.526], [2.359, 3.692, 11.348], [5.224, 0.85, 7.167], [3.758, 9.966, 8.853], [9.097, 3.603, 11.261], [4.332, 5.213, 10.492], [0.204, 5.249, 5.358], [0.657, 6.54, 7.596], [2.547, 9.586, 9.933], [5.748, 2.313, 6.646], [9.275, 0.656, 10.17], [0.9, 9.482, 17.671], [0.849, 2.477, 20.949], [7.897, 2.479, 24.637], [3.724, 2.684, 20.638], [5.109, 7.791, 20.507], [4.84, 4.413, 20.573], [2.182, 6.105, 19.35], [5.652, 0.751, 18.758], [9.322, 7.539, 18.435], [2.647, 5.983, 24.63], [9.991, 7.66, 20.418], [10.339, 2.481, 24.579], [9.283, 2.208, 16.367], [7.899, 5.977, 24.632], [2.64, 9.482, 24.634], [10.293, 7.734, 22.623], [9.044, 7.73, 24.209], [6.241, 5.994, 20.936], [6.457, 9.478, 23.109], [6.244, 4.149, 19.046], [9.044, 0.728, 24.211], [0.84, 5.947, 21.004], [7.57, 4.225, 22.82], [9.847, 9.605, 20.608], [1.372, 7.989, 19.886], [3.791, 0.73, 24.21], [5.043, 0.728, 22.625], [7.572, 0.726, 22.823], [2.328, 2.624, 19.155], [5.044, 7.728, 22.622], [3.791, 7.731, 24.206], [3.793, 4.23, 24.211], [7.113, 2.198, 18.996], [5.687, 5.835, 17.214], [1.344, 6.797, 17.568], [1.207, 5.983, 23.103], [2.567, 9.334, 18.893], [8.467, 4.79, 17.488], [6.457, 5.977, 23.108], [7.571, 7.73, 22.821], [5.043, 4.229, 22.626], [10.294, 0.73, 22.624], [6.149, 9.517, 21.034], [10.34, 5.982, 24.576], [9.376, 4.108, 15.765], [8.801, 7.238, 15.787], [3.612, 4.578, 18.772], [2.321, 7.734, 22.815], [2.322, 0.733, 22.818], [8.61, 0.846, 18.632], [6.456, 2.476, 23.11], [7.432, 5.889, 18.747], [1.204, 9.483, 23.104], [8.77, 2.803, 20.236], [4.682, 0.64, 20.58], [10.335, 9.483, 24.579], [1.208, 2.482, 23.106], [2.646, 2.482, 24.635], [3.885, 9.726, 17.445], [3.699, 9.279, 20.666], [1.058, 4.322, 19.079], [6.238, 2.228, 20.872], [5.082, 9.478, 24.577], [9.044, 4.227, 24.207], [5.088, 2.478, 24.583], [5.09, 5.982, 24.582], [7.892, 9.479, 24.642], [2.322, 4.232, 22.82], [3.658, 6.045, 20.813], [10.153, 4.259, 20.537], [10.294, 4.228, 22.621], [9.909, 1.047, 20.21], [2.506, 10.417, 13.492], [3.877, 0.944, 15.407], [3.788, 7.547, 18.776], [3.29, 6.935, 13.828], [6.433, 0.744, 15.015], [1.2, 1.003, 15.632], [0.64, 4.91, 15.904], [2.791, 0.678, 19.588], [6.055, 2.507, 16.999], [3.547, 7.233, 16.229], [6.571, 0.613, 13.238], [10.431, 7.974, 16.901], [7.716, 6.762, 14.436], [4.851, 9.018, 13.403], [0.595, 1.469, 18.568], [5.022, 7.747, 17.148], [9.462, 9.701, 16.259], [6.333, 7.658, 18.811], [2.071, 6.081, 15.257], [5.899, 7.274, 14.908], [10.252, 0.733, 16.897], [6.038, 9.343, 16.572], [5.179, 0.549, 16.742], [4.695, 3.989, 17.206], [3.596, 2.376, 17.608], [2.504, 2.47, 13.753], [8.841, 5.822, 20.28], [3.603, 4.607, 15.912]]}, "structure_after_r2SCAN": {"cell_angstrom": [10.5, 10.5, 30.0], "elements": "Si Si O O O O Si Si O Si Si Si O O Si O O O O O Si Si Si O Si Si O O Si Si O Si O O O O O Si Si O O O O O O O O O O O Si O Si O O O Si O O O Si O O O O O O O O Si Si O O O O O Hf Hf Hf O O O Hf O O O O O Hf O Hf O Hf O O O O Hf O O Hf O Hf Hf Hf O O Hf Hf O Hf O O O O O Hf O O O O O Hf Hf Hf O Hf O Hf O O O O O O Hf O O O O O Hf O Hf O O O O O O O O O O Ta Ta Nb O O Nb O O Nb O Nb O Nb Nb O O O O", "tags": "1110111010001000001010101001111100010000111001100100101001011110011001011121111112121222212121211222122211121122221211122121211222111122222211211111111111111111111111111111", "positions_angstrom": [[2.884, 3.836, 12.91], [8.065, 1.082, 9.28], [1.937, 5.719, 9.696], [2.651, 1.291, 7.354], [2.026, 4.978, 13.622], [7.652, 9.583, 12.556], [3.944, 9.996, 12.557], [8.625, 1.405, 6.245], [8.654, 7.204, 12.662], [2.862, 2.906, 7.285], [1.826, 6.92, 8.637], [10.411, 3.842, 6.195], [1.054, 7.519, 15.053], [6.499, 3.457, 7.518], [7.624, 4.631, 7.562], [4.256, 3.054, 6.363], [7.015, 5.874, 6.738], [8.949, 10.359, 5.822], [4.99, 0.758, 12.305], [7.37, 8.236, 5.696], [10.51, 0.192, 11.105], [3.783, 0.12, 7.392], [2.977, 4.533, 10.051], [3.461, 9.398, 6.36], [8.572, 8.518, 11.716], [7.291, 8.768, 8.903], [8.755, 1.414, 7.888], [7.924, 1.928, 12.698], [9.441, 2.618, 12.482], [7.801, 3.861, 10.378], [9.922, 3.4, 13.756], [5.315, 5.082, 11.779], [2.096, 7.242, 5.491], [6.136, 8.044, 8.012], [7.091, 1.838, 5.758], [4.496, 4.185, 12.851], [9.135, 4.276, 7.108], [0.604, 6.722, 5.979], [6.324, 7.329, 6.549], [3.176, 3.6, 8.743], [7.962, 4.93, 14.545], [10.05, 9.188, 11.577], [7.312, 2.377, 9.872], [7.843, 4.937, 9.126], [9.776, 2.42, 5.613], [7.762, 8.158, 10.34], [1.656, 8.333, 9.402], [1.421, 3.504, 6.778], [3.222, 7.095, 7.814], [10.472, 1.362, 12.225], [3.409, 7.758, 6.336], [8.639, 8.682, 7.943], [4.951, 7.398, 13.592], [4.869, 7.239, 5.827], [3.457, 9.221, 11.239], [10.0, 7.893, 5.714], [8.78, 8.806, 6.295], [1.462, 0.17, 10.368], [7.026, 10.352, 9.15], [6.726, 4.4, 11.443], [2.648, 1.105, 14.551], [5.71, 6.542, 12.412], [2.448, 3.688, 11.329], [5.224, 0.85, 7.167], [3.758, 9.966, 8.853], [9.203, 3.581, 11.16], [4.411, 5.209, 10.437], [0.204, 5.249, 5.358], [0.657, 6.54, 7.596], [2.578, 9.56, 9.928], [5.748, 2.313, 6.646], [9.306, 0.608, 10.142], [1.096, 9.455, 17.561], [1.107, 2.426, 20.789], [8.126, 2.418, 24.468], [3.97, 2.621, 20.472], [5.352, 7.737, 20.343], [5.092, 4.337, 20.404], [2.454, 6.03, 19.178], [5.925, 0.702, 18.609], [9.573, 7.489, 18.3], [2.876, 5.923, 24.462], [10.284, 7.593, 20.268], [10.567, 2.421, 24.411], [9.505, 2.179, 16.213], [8.128, 5.917, 24.463], [2.869, 9.422, 24.466], [10.521, 7.674, 22.454], [9.272, 7.67, 24.041], [6.494, 5.933, 20.758], [6.685, 9.418, 22.941], [6.506, 4.083, 18.895], [9.273, 0.667, 24.043], [1.096, 5.877, 20.836], [7.798, 4.165, 22.651], [10.242, 9.552, 20.456], [1.65, 7.89, 19.712], [4.019, 0.67, 24.041], [5.272, 0.668, 22.456], [7.801, 0.666, 22.655], [2.604, 2.558, 18.966], [5.272, 7.668, 22.454], [4.02, 7.671, 24.038], [4.022, 4.17, 24.043], [7.382, 2.153, 18.84], [5.959, 5.79, 17.06], [1.628, 6.778, 17.383], [1.436, 5.923, 22.935], [2.801, 9.272, 18.724], [8.706, 4.714, 17.39], [6.686, 5.917, 22.94], [7.8, 7.67, 22.653], [5.272, 4.169, 22.458], [10.523, 0.67, 22.455], [6.39, 9.458, 20.865], [10.568, 5.922, 24.408], [9.6, 4.087, 15.649], [9.012, 7.15, 15.682], [3.886, 4.513, 18.598], [2.55, 7.674, 22.647], [2.551, 0.673, 22.65], [8.9, 0.77, 18.463], [6.685, 2.416, 22.941], [7.681, 5.841, 18.637], [1.433, 9.423, 22.936], [9.032, 2.733, 20.068], [4.922, 0.582, 20.414], [10.564, 9.423, 24.41], [1.436, 2.422, 22.938], [2.874, 2.422, 24.467], [4.115, 9.687, 17.285], [3.94, 9.221, 20.489], [1.334, 4.263, 18.913], [6.487, 2.181, 20.708], [5.31, 9.418, 24.408], [9.273, 4.167, 24.038], [5.316, 2.418, 24.415], [5.318, 5.922, 24.414], [8.121, 9.419, 24.474], [2.55, 4.172, 22.651], [3.91, 5.969, 20.648], [10.411, 4.196, 20.365], [10.522, 4.168, 22.453], [10.21, 0.995, 20.058], [2.655, 10.406, 13.427], [4.092, 0.923, 15.28], [4.053, 7.492, 18.62], [3.472, 6.904, 13.733], [6.63, 0.698, 14.91], [1.411, 0.974, 15.578], [0.856, 4.882, 15.836], [3.033, 0.615, 19.42], [6.348, 2.468, 16.84], [3.802, 7.218, 16.084], [6.716, 0.594, 13.131], [10.643, 7.961, 16.76], [7.899, 6.695, 14.345], [5.0, 9.011, 13.32], [0.853, 1.45, 18.409], [5.285, 7.722, 17.002], [9.686, 9.639, 16.098], [6.594, 7.609, 18.658], [2.267, 6.096, 15.192], [6.093, 7.261, 14.798], [10.422, 0.692, 16.798], [6.284, 9.314, 16.458], [5.397, 0.536, 16.611], [4.99, 3.963, 17.034], [3.93, 2.292, 17.47], [2.662, 2.466, 13.709], [9.107, 5.763, 20.137], [3.86, 4.546, 15.775]]}, "run_times": ["melt and quench of 2 cells with the learned potential PET-MAD, 64 runs (172 atoms): 2,526 to 6,703 s each on 4 vCPUs (AMD EPYC, Intel Xeon).", "r²SCAN relaxation, 128 runs (172 atoms): 105 to 1,336 s each on 16 vCPUs (AMD EPYC, Intel Xeon).", "HSE06 single point, 4 runs (172 atoms): 536 to 884 s each on 16 vCPUs (AMD EPYC)."]}